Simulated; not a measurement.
{"film": "amorphous Ga–Zn oxide (Ga:Zn = 1:1)", "defect": "an added H₂ molecule", "series": "H₂ molecules in amorphous Ga–Zn oxide (Ga:Zn = 1:1), from site to site", "method": "Plane-wave PAW DFT in our DFT code, at the one k-point (¼, ¼, ¼) and at the film's own fixed lattice. r²SCAN found the structures, with the middle of a smooth cutoff at 330 eV in the searches and then at 540 eV. HSE06, DD-PBE0 and HISS are single points at those structures, at 510 eV. DD-PBE0 has 1/ε∞ = 0.306 of exact exchange, by the film's calculated ε∞, and HISS is a double range-separated hybrid. An even number of electrons was relaxed without spin, and then tested for a lower magnetic state in r²SCAN, but in the hybrids only at saddles with a narrow gap. \"HSE06, relaxed\" is no single point, but has each structure converged again in HSE06. At each charge DFT relaxed starting structures about the site, and for a full shell that stayed there a learned potential proposed more. The lowest form at the site was taken, which needn't be the lowest in the cell. Where hops were searched, it then settled, step by step, into any lower minimum that it reaches with its electrons kept, either over less than 0.2 eV or, if that minimum is no hop away, by a way no higher than its lowest hop. Values are for the settled form unless they say otherwise. Only intact H₂ was searched, and a split pair may lie lower. Its turning is treated as a harmonic vibration, which is crude in a wide void. A formation energy has the Fermi level at the conduction edge, counts O from ½O₂ and H from ½H₂ at rest, and has Kumagai and Oba's correction for a charge's images. A level (q/q′) is the Fermi level at which those charges tie. Levels are counted from the same method's conduction edge in the perfect cell, with its atoms at rest, so a negative one is in the gap and a positive one in the band. That edge is at Γ, from a 2×2×2 mesh. Electrons that spread over more than a quarter of the atoms are the band's, and give no value. Atoms' shares and charges, lengths and harmonic wavenumbers are r²SCAN's. A free energy adds the ideal gas and three modes for each atom that comes or goes, and no other change in the film's vibrations or edges. To see whether the glass itself had relaxed, each full shell's form was undone, with any missing O put back in the best of up to 25 holes. A form one hop away wasn't, and may include such a gain. It's the end of one of the lowest few hops, and others may end lower. In, Ga and Zn count as bonded to O within 2.65, 2.35 and 2.5 Å, and to H within 2.45, 2.2 and 2.25. A bond to O is broken or made if it passes that by 0.15 Å on both sides. Coordinates are in Å from the O, the vacant site, the H or the middle of two H.", "film's_making": "The film is modelled by 8 cubic, periodic and stoichiometric cells of 162 atoms, with no surface and no hydrogen of their own. A learned potential cooled each from a melt, at 10 K/ps from 1,900 to 700 K, at no pressure. r²SCAN relaxed the cells to zero pressure, though a cube keeps a shear stress of about 1 GPa, and aged them: it put a vacancy (neutral, and +2) or a proton at each O, or a hydride beside each metal atom, relaxed, undid that and relaxed again, and kept any form that was over 0.04 eV lower with no O–O or metal–metal bond. A wider search can still find lower ones. A sputtered or ALD film isn't made so, and its structure may differ.", "known_errors": "At 34 sites r²SCAN's search was repeated with twice the effort and another seed. Of their 60 forms, 49 kept their energy within 0.05 eV. Seven came out lower, by up to 0.4 eV (about 30% of r²SCAN's gap), and four higher, by up to 0.75. Forms in five compositions were relaxed again in cells eight times as large, in r²SCAN at the lower cutoff and with no new search. Some bare vacancies then gave their electrons to the band, and fell by 0.4 to 1.5 eV (30% of r²SCAN's gap or more), so the small cell can hold forms that a film wouldn't. They were all three neutral ones whose filled level lay within 0.3 eV of the conduction edge, three of 13 from there to 0.7, and seven of nine at +1 within 0.6, but none of 13 deeper forms. With electrons kept at the defect, 39 levels moved by 0.05 eV (root mean square; 4% of that gap), and 81 formation energies by 0.06, but 20 others, in which more than five atoms move over 0.5 Å, by 0.18 (15%). At the same structures, 16 r²SCAN levels differed in VASP by 0.04 eV, and 40 formation energies by 0.07 (root mean squares; 3 and 5% of the gap). From each method's conduction edge, 29 levels lay on average 0.57 eV higher in r²SCAN than in the RPA with G₀W₀'s edge, and 0.40 higher in HSE06 (19 and 14% of G₀W₀'s gap). DD-PBE0's and HISS's differed from the RPA's by 2 and 5% of it (root mean squares), though their gaps are 17% wider.", "lab_check": "We found no measured energy of H₂ in such a film, so that is unchecked. In crystalline ZnO, r²SCAN's harmonic H–H stretch was 1.4% under the one that measured lines imply.", "cell": {"atoms": "Ga36 Zn36 O90", "side_Å": 12.64, "film's_density_g/cm³": 5.17}, "site": "cell 4, site 159, an O that was chosen beside its cell's widest void", "cell's_gap_eV": {"r²SCAN": 1.6, "HSE06": 2.83, "DD-PBE0": 4.1, "HISS": 3.76, "HSE06, relaxed": 2.86}, "charges": [{"charge": "0", "starting_structures": "33, of which 8 went to another place or bonding", "hydrogen_is": "H₂", "hydrogen": [{"nearest_O_Å": 2.149, "other_H_Å": 0.75, "Bader_charge_e": 0.04}, {"nearest_O_Å": 2.358, "other_H_Å": 0.75, "Bader_charge_e": -0.06}], "from_the_chosen_site_Å": 2.42, "film's_change": {"furthest_move": "O by 0.10 Å"}, "atoms_within_3.5_Å_xyz": "H 0.07 -0.36 0.10; H -0.07 0.36 -0.10; O 0.70 -2.09 1.20; Zn -1.11 0.80 -2.12; O -1.46 2.12 -0.82; Ga -0.86 0.28 2.77; Zn -0.30 2.83 0.65; O 1.53 2.35 1.04; O 2.59 -1.15 -1.00; Ga 1.56 -2.59 -0.48; O -1.72 -1.25 2.20; O -1.35 1.91 2.07; O 0.50 0.26 -3.20; Ga 1.86 -1.25 2.40; O -2.04 -0.83 -2.45; Zn 2.24 0.10 -2.42; O 0.11 -2.94 -1.58; O 0.89 0.01 3.30", "H's_wavenumbers_cm⁻¹": [4243, 602, 467, 348, 279, 160], "formation_energy_eV": {"r²SCAN": 0.1, "HSE06": 0.22, "DD-PBE0": 0.2, "HISS": 0.17, "HSE06, relaxed": 0.22}, "a_lower_form_one_hop_away": {"hop": "from H₂ to one H on metal and a hydroxyl", "barrier_in_r²SCAN_eV": 0.53, "formation_energy_eV": {"r²SCAN": -0.17, "HSE06": -0.11, "DD-PBE0": -0.15, "HISS": -0.31}}, "to_add_for_a_free_energy_eV": {"for its H, against 0.05 bar of H₂": {"100 °C": 0.56, "250 °C": 0.76, "400 °C": 0.95}}}], "note_on_the_runs": "A run of rough relaxations has up to four, with the time of all and the steps of the longest.", "run_times": ["rough r²SCAN relaxations of a search, in our DFT code, 10 runs (162 to 164 atoms): 66 to 1,930 s each on 4 vCPUs (AMD EPYC, Intel Xeon).", "relaxations with a learned potential, and not DFT (164 atoms): 5 s on one shared H100.", "r²SCAN relaxation and single point, in our DFT code (164 atoms): 263 s on 8 vCPUs (AMD EPYC).", "single points in HSE06, DD-PBE0, HISS, with the search for lower states, in our DFT code (164 atoms): 56 s on one H100.", "HSE06 relaxation and single point, in our DFT code (164 atoms): 29 s on one H100.", "r²SCAN force constants by finite differences, in our DFT code (164 atoms): 590 s on 8 vCPUs (Intel Xeon).", "the molecule H₂ in each method, in our DFT code (2 atoms): 50 s on one H200.", "rough r²SCAN relaxations of a search, in our DFT code (162 atoms): 8 s on one H200.", "r²SCAN relaxation and single point, in our DFT code (162 atoms): 13 s on one H200.", "single points in HSE06, DD-PBE0, HISS, with the search for lower states, in our DFT code (162 atoms): 40 s on one H200.", "HSE06 relaxation and single point, in our DFT code (162 atoms): 18 s on one H200.", "single points in r²SCAN, HSE06, DD-PBE0, HISS, with the search for lower states, in our DFT code (162 atoms): 104 s on one H200.", "single points in HSE06, with the search for lower states, in our DFT code (162 atoms): 31 s on one H200."]}